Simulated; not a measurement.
{"formula": "Cs2CrCl2F4", "space_group": "I4/mmm", "property": "relaxed structure and formation energy", "method": {"name": "r²SCAN+U+rVV10 (U = 1 eV on Cr)", "program": "dft", "known_error": "On oxides and halides with a U in our tests, it missed measured formation enthalpies by 0.03 eV per atom and volumes by 2% on average; but in 131 F-rich crystals, r²SCAN+rVV10, mostly without a U, made every volume smaller than the measured one, by 6% on average. Its competing phases and elements may have used any of our builds. Put on one zero, their energies agreed within 0.13 meV per atom in nine of ten, but about one magnetic run in fifty ended in another state."}, "notes": ["A learned potential took the relaxation's first steps, and DFT finished it. No distortion of lower symmetry was looked for, except any that an order of spins or orbitals brings, so the crystal may be unstable against one.", "The hull is built from a list of measured and predicted phases of these elements, in the same method. Most of those were relaxed by a learned potential and then loosely by DFT, which in a few left the potential's cell as it was.", "The energies of the metals with a U, and of O₂, F₂ and Cl₂, each have a shift that is fitted to measured formation enthalpies.", "In our tests on fluorides of Cr and Co, the method favoured the metal's higher valence by about 0.2 eV per metal atom, which bears on the energy above the hull.", "The formation energy is relative to bcc Cs, Cr's fitted energy, Cl₂'s fitted energy and F₂'s fitted energy.", "Our list of phases has no other structure of this formula, so none was compared.", "In our tests on five chlorides and bromides, the gap in r²SCAN with a U was up to 1.5 eV too narrow. We have tested no fluoride, whose gap may be several eV too narrow.", "r²SCAN+U+rVV10 can choose the wrong magnetic order, or give one to a crystal that really has none."], "caution": "Some of these results are doubtful; see the notes after them.", "values": {"formation_energy_eV_per_atom": -2.567, "energy_above_hull_meV_per_atom": 51, "band_gap_eV": 0.98, "gap_is_direct": true, "least_direct_gap_eV": 0.98, "density_g_per_cm3": 3.93, "volume_Å3_per_atom": 21.79, "magnetic_order": "ferromagnetic", "kind_of_order_is_decided_in_this_method": false, "net_moment_μB_per_formula_unit": 2.0, "dimensions_of_bonding": 3, "is_polar": false, "nearest_neighbours_Å": {"Cr–F": 1.81, "Cr–Cl": 2.33, "Cs–F": 3.25}, "neighbours": {"Cs": "8 F at 3.25 Å and 4 Cl at 3.46 Å", "Cr": "4 F at 1.81 Å and 2 Cl at 2.33 Å [CrF₄Cl₂ octahedron]", "Cl": "1 Cr at 2.33 Å and 4 Cs at 3.46 Å", "F": "1 Cr at 1.81 Å and 4 Cs at 3.25 Å"}, "lowest_mixture_of_other_formulas": [{"formula": "CsCrF4", "space_group": "Pmmn", "share_of_atoms": 0.667, "formation_energy_eV_per_atom": -3.13, "structure_is_by_analogy": true}, {"formula": "CsCl3", "space_group": "Pnma", "share_of_atoms": 0.222, "formation_energy_eV_per_atom": -1.248, "structure_is_by_analogy": true}, {"formula": "CsCl", "space_group": "Pm-3m", "share_of_atoms": 0.111, "formation_energy_eV_per_atom": -2.285, "structure_is_from": "the Materials Project"}], "energy_above_that_mixture_meV_per_atom": 51}, "structure": {"cell": {"a": 6.891, "c": 8.261}, "sites": [["Cs", "4d", 0, 0.5, 0.25], ["Cr", "2a", 0, 0, 0], ["Cl", "4e", 0, 0, 0.2824], ["F", "8h", 0.1857, 0.1857, 0]], "relaxed_in": "r²SCAN+U+rVV10 (U = 1 eV on Cr)", "before_relaxation": {"source": "a calculated one, made by putting other elements into a structure from the Materials Project or the Crystallography Open Database and relaxing it with the learned potential PET-OMat", "space_group": "I4/mmm", "cell": {"a": 7.083, "c": 9.118}, "sites": [["Cs", "4d", 0, 0.5, 0.25], ["Cr", "2a", 0, 0, 0], ["Cl", "4e", 0, 0, 0.2583], ["F", "8h", 0.1843, 0.1843, 0]]}}, "notes_on_the_results": {"notes": ["Another state ties with parallel spins, which are shown by convention.", "The lowest orders that were compared lie within 1 meV per magnetic atom of each other, so in this method the crystal would order only below about 10 K, if at all, unless other pairs of spins couple more strongly.", "The CsCrF₄ in the mixture lies 2 meV per atom below a measured form, which is in space group P-62m (COD 1546498).", "The magnetic order is undecided, since the lowest states are too close to rank with confidence.", "The gap depends on the order: in r²SCAN+U+rVV10 and on the same k-points, another state, with opposed spins and no net moment, has a gap that is 0.08 eV wider.", "Occupations of the d shells' natural orbitals, out of 1 for each spin, with U = 1 eV on Cr: Cr, majority 0.98 × 2, 0.40, 0.37, 0.27 and minority 0.34, 0.29, 0.19, 0.14 × 2.", "The electrons with a U may settle in several states, and this is the lowest that a search found in this cell.", "The band gap is direct, at the zone-boundary point k = (0, 0, 1). Both edges of the gap belong to the majority spin. Here k is in the reciprocal axes of the conventional cell."]}, "run_times": {"relaxation_and_ground_state": ["r²SCAN+U+rVV10 single point, 12 runs (spin-polarised): from 10 s (9 atoms, 3×3×3 k-mesh, light settings) to 24 s (9 atoms, 6×6×6 k-mesh) on 4 vCPUs (Intel Xeon), summing to 3.3 min.", "r²SCAN+U+rVV10 single point, 6 runs (18 atoms, spin-polarised): from 5 s (64 k-points, light settings) to 21 s (108 k-points) on 16 vCPUs, summing to 89 s.", "r²SCAN+U+rVV10 search for the lowest filling of the orbitals, 2 runs (9 atoms, 16 k-points, spin-polarised, light settings): 12 to 88 s each on 4 vCPUs (Intel Xeon).", "r²SCAN+U+rVV10 relaxation, 4 runs (spin-polarised): from 6 s (9 atoms, 5×5×5 k-mesh, 2 steps) to 20 s (9 atoms, 75 k-points, 7 steps) on 16 vCPUs, summing to 44 s.", "r²SCAN+U+rVV10 single point (9 atoms, 5×5×5 k-mesh, light settings): 22 s on 4 vCPUs (Intel Xeon).", "r²SCAN+U+rVV10 single point with band energies (9 atoms, 6×6×6 k-mesh, bands at 66 k-points, spin-polarised): 11 s on 16 vCPUs (Intel Xeon).", "r²SCAN+U+rVV10 single point with band energies (9 atoms, 6×6×6 k-mesh, bands at 6 k-points, spin-polarised): 19 s on 4 vCPUs (Intel Xeon).", "Together these used 61 vCPU-minutes."]}}